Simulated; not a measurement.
{"material": "amorphous Ge₇Se₆₈S₂₅", "nominal_atomic_percent": {"Ge": 7.0, "S": 25.0, "Se": 68.0}, "how_its_cells_were_made": "A learned potential (a NEP) cooled 6 melts of about 100 atoms (starting temperature 1200 K) at 0.7 K/ps, under 0.3 GPa, and another, PET-MAD, annealed them. VASP, in r²SCAN+rVV10 without spin, then relaxed each glass's atoms and volume at 0 K. The melts were cooled under a load, which was chosen to bring six trial glasses near their measured densities. So fast a quench leaves more disorder than a real glass has, and the composition may really crystallise or unmix.", "cell": "Number 5 of 6. One cell's values scatter about the glass's.", "atoms_in_the_cell": {"Ge": 7, "S": 25, "Se": 68}, "structure": {"method": "A learned potential's quench, last relaxed in r²SCAN+rVV10 by our DFT code.", "cubic_cell_side_angstrom": 14.56, "positions_angstrom": {"Ge": [[8.09, 4.48, 11.96], [8.14, 7.81, 12.29], [1.49, 12.8, 12.61], [2.83, 0.85, 12.72], [9.12, 9.57, 2.13], [9.2, 1.25, 11.72], [6.01, 8.05, 4.86]], "S": [[3.98, 6.81, 2.34], [12.17, 5.4, 9.06], [8.99, 5.89, 6.08], [6.28, 7.5, 7.04], [13.3, 9.6, 11.58], [13.27, 11.44, 6.21], [3.59, 5.8, 9.45], [3.49, 13.35, 13.39], [1.52, 11.72, 10.63], [3.77, 9.74, 12.28], [6.87, 6.78, 13.86], [10.32, 2.29, 13.35], [0.41, 5.58, 6.37], [13.27, 12.56, 2.83], [0.71, 0.33, 12.26], [9.17, 6.23, 11.09], [8.25, 2.85, 10.45], [13.79, 3.04, 11.25], [4.08, 1.39, 10.93], [7.52, 0.75, 6.91], [5.45, 5.02, 9.12], [14.41, 3.71, 13.04], [9.4, 4.26, 7.28], [8.35, 7.48, 7.22], [7.16, 6.76, 3.34]], "Se": [[6.84, 8.88, 10.63], [6.66, 10.38, 4.61], [0.54, 5.38, 1.98], [11.86, 4.09, 10.81], [0.38, 6.44, 10.9], [6.05, 11.68, 1.05], [2.37, 8.49, 7.27], [13.05, 1.11, 7.87], [0.36, 2.09, 6.76], [3.02, 2.98, 5.27], [3.3, 12.63, 9.63], [0.4, 12.5, 7.14], [7.48, 14.33, 12.32], [7.93, 0.37, 1.31], [12.97, 7.46, 11.76], [11.14, 0.69, 2.61], [7.56, 0.5, 4.7], [10.29, 8.1, 0.67], [8.65, 13.41, 14.16], [9.08, 3.76, 3.36], [1.11, 4.0, 7.86], [11.08, 0.14, 10.68], [9.31, 12.04, 5.97], [5.79, 4.33, 7.04], [9.3, 11.33, 10.79], [8.87, 3.78, 14.1], [3.69, 7.53, 4.43], [9.7, 9.32, 13.28], [5.91, 5.3, 12.49], [6.8, 9.45, 1.52], [4.07, 12.57, 4.28], [7.18, 11.16, 6.77], [10.69, 2.38, 4.2], [0.2, 1.61, 2.09], [5.58, 5.36, 2.63], [11.88, 8.05, 4.23], [12.4, 12.94, 4.82], [3.68, 1.67, 3.45], [11.62, 4.22, 7.29], [5.41, 2.34, 14.37], [3.08, 2.46, 14.43], [3.43, 8.01, 9.31], [11.79, 5.85, 3.38], [10.96, 12.59, 11.75], [4.55, 2.33, 6.95], [0.18, 3.58, 3.4], [12.65, 1.6, 1.07], [1.4, 8.41, 14.36], [9.66, 8.83, 4.35], [0.21, 7.47, 7.4], [5.63, 0.26, 1.06], [3.72, 8.42, 14.15], [14.38, 11.89, 14.03], [12.13, 10.93, 1.87], [2.49, 14.23, 3.83], [10.16, 13.1, 7.81], [12.85, 5.86, 1.31], [6.97, 2.6, 3.91], [12.66, 10.24, 9.51], [9.91, 11.82, 1.92], [2.92, 0.36, 9.35], [9.6, 0.89, 7.5], [0.92, 10.44, 0.93], [4.01, 11.47, 2.18], [1.39, 5.37, 12.67], [5.78, 10.48, 12.04], [14.05, 13.79, 8.89], [10.46, 9.69, 9.32]]}}, "density": {"method": "The volume that VASP's r²SCAN+rVV10 gave after the learned potential's quench.", "known_error": "It was about 4% under the measured density in 32 chalcogenide glasses and films.", "g_per_cm3": 3.59}, "thermal_conductivity": {"method": "Calculated by the harmonic theory of Allen and Feldman, in r²SCAN+rVV10 without spin, by our plane-wave PAW DFT code. That relaxed the cell's atoms again at its volume, to 0.003 eV/Å, and found its force constants by perturbation theory, at 300 eV and Γ. They were interpolated to 4×4×4 wavevectors, with the long-ranged forces of the Born charges. A mode's diffusivity sums its couplings to the others by the heat flux, and we gave that sum's delta function a Gaussian's standard deviation of 0.41 meV, which is four spacings of the lower half of the modes. The modes have Bose–Einstein statistics, and the structure is frozen at every temperature. Anharmonicity, the long free paths of sound waves, any electrons' heat and a film's interfaces are left out.", "known_error": "It usually reads low, and it failed its check on changes. For about 35 chalcogenide glasses and films at room temperature, it gave a median of about 0.75 of the measured value, and 0.6 to 1.15 for eight in ten. Most bulk selenides read about 0.7, as did Ge₂Sb₂Te₅, the best-measured film, while one laboratory's films and two Te-rich glasses mostly read high. It followed the changes among bulk Ge–Ga–Se glasses, but among like tellurides it did worse than assuming none. Other temperatures are unchecked, and many such glasses soften or crystallise below 600 K.", "cautions": ["Some of these results are doubtful; see the notes after them."], "at_300_k_w_per_m_k": 0.112, "along_x_y_and_z_at_300_k_w_per_m_k": [0.106, 0.132, 0.0982], "by_temperature_w_per_m_k": {"100 K": 0.104, "150 K": 0.109, "200 K": 0.11, "250 K": 0.111, "300 K": 0.112, "400 K": 0.113, "500 K": 0.113, "600 K": 0.113}, "notes_on_the_results": {"cautions": ["In this cell, some interpolated modes away from Γ are imaginary, and are left out."]}}, "dielectric_response": {"method": "Perturbation theory in r²SCAN+rVV10 by our DFT code, on one shifted k-point, with the ions' part from the harmonic modes at Γ. One soft mode can dominate that part in a cell.", "known_error": "These weren't checked against measurements, and defect levels in a quenched cell's gap can inflate them. In 99 chalcogenide cells the electronic constant was a median 6% above that of a method in VASP, and the static one 9%.", "electronic_dielectric_constant": 5.86, "static_dielectric_constant": 6.87, "mean_born_charges_e": {"Ge": 2.24, "S": -0.49, "Se": -0.05}}, "run_times": ["r²SCAN+rVV10 relaxation, perturbation theory with a field and Allen–Feldman sums in our DFT code (100 atoms): 1,217 s on 16 vCPUs (AMD EPYC)."]}